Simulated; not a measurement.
{"formula": "RhAuIn2", "space_group": "P4/mmm", "property": "band gap", "method": {"name": "HSE06, without phonons or spin–orbit coupling", "program": "dft", "known_error": "In our tests HSE06 closed several narrow gaps, of up to 0.3 eV, and an optical one of 0.75 eV. A zero can also be false where the real crystal has a lower symmetry."}, "values": {"band_gap_eV": 0.0, "band_gap_with_spin_orbit_eV": null}, "structure": {"cell": {"a": 3.188, "c": 7.122}, "sites": [["Rh", "1a", 0, 0, 0], ["Au", "1b", 0, 0, 0.5], ["In", "2h", 0.5, 0.5, 0.2296]], "relaxed_in": "r²SCAN", "starting_structure": "a calculated one from the Alexandria database"}, "ground_state": {"method": "r²SCAN", "program": "dft", "energy_above_hull_meV_per_atom": 104, "band_gap_eV": 0.0, "band_gap_with_spin_orbit_eV": 0.0, "magnetic_order": "none"}, "notes_on_the_results": {"notes": ["HSE06 with spin–orbit coupling wasn't run, since so plain a metal would have no gap with it either."]}, "run_times": {"this_property": ["HSE06 single point with band energies (4 atoms, 216 k-points, bands at 6 k-points): 12 s on 16 vCPUs (Intel Xeon)."]}}